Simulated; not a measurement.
{"formula": "Eu3NbO6", "space_group": "P2_1/c", "property": "band gap", "method": {"name": "HSE06, without phonons or spin–orbit coupling", "program": "our DFT code", "known_error": "In our tests on three rock-salt chalcogenides of divalent europium, HSE06's gap was 1 to 1.5 eV narrower than the measured one, and we have no test on its other compounds."}, "notes": ["The least direct gap is taken within one spin.", "With divalent europium this gap depends on the code: VASP's is usually about 0.3 eV narrower than our DFT code's.", "HSE06's band edges were sought on its k-mesh, at points where the ground state's bands lie at or near their edges, and where its own levels pointed to a narrower gap. So a place that symmetry doesn't fix is usually taken from those bands, and is only rough.", "HSE06 with spin–orbit coupling isn't set up here for magnets.", "Coordinates of k are in the reciprocal axes of the conventional cell.", "The remaining notes are on the crystal's structure and ground state.", "r²SCAN can make the volume of a compound of divalent Eu 5% too small.", "r²SCAN puts europium's filled 4f states too high, so the real gap may be much wider than r²SCAN's.", "r²SCAN can choose the wrong magnetic order, or give one to a crystal that really has none."], "caution": "The crystal's structure or ground state is in some doubt; see the notes after the results.", "values": {"band_gap_eV": 0.37, "gap_type": "indirect, but nearly direct", "valence_top_at": "near k = (0, 0.26, 0)", "conduction_bottom_at": "zone-boundary point k = (0.5, 0, 0)", "least_direct_gap_eV": 0.38, "least_direct_gap_at": "zone-boundary point k = (0.5, 0, 0)", "band_gap_with_spin_orbit_eV": null}, "structure": {"cell": {"a": 5.75, "b": 6.009, "c": 10.078, "beta": 124.76}, "sites": [["Eu", "2a", 0, 0, 0], ["Eu", "4e", 0.2633, 0.0567, 0.7456], ["Nb", "2d", 0.5, 0, 0.5], ["O", "4e", 0.1573, 0.0508, 0.274], ["O", "4e", 0.2732, 0.6786, 0.0546], ["O", "4e", 0.3983, 0.2233, 0.07]], "relaxed_in": "r²SCAN", "starting_structure": "a calculated one from the Materials Project"}, "ground_state": {"method": "r²SCAN", "program": "our DFT code", "energy_above_hull_meV_per_atom": 0, "band_gap_eV": 0.06, "magnetic_order": "ferromagnetic", "kind_of_order_is_decided_in_this_method": false}, "notes_on_the_results": {"notes": ["Both edges belong to the majority spin.", "The remaining notes are on the crystal's structure and ground state.", "Its Eu has a moment of about 6 μB, which marks it as trivalent, or nearly so. The real trivalent ion has no moment in its ground state, since its orbital moment, which is left out here, cancels its spin. r²SCAN also puts its one empty majority-spin 4f level at or just above the Fermi level, which closes any real gap or makes it far too narrow.", "The magnetic order is undecided, since the lowest states are too close to rank with confidence."]}, "run_times": {"this_property": ["Our DFT code, HSE06 single point with band energies, 3 runs (20 atoms, 24 k-points, spin-polarised): from 22 min (bands at 5 k-points) to 77 min (bands at 9 k-points) on 16 vCPUs (AMD EPYC), summing to 2.0 h.", "Our DFT code, PBEsol+U single point (20 atoms, 8 k-points, spin-polarised): 39 s on 4 vCPUs (AMD EPYC).", "Our DFT code, PBEsol+U search for the lowest filling of the orbitals (20 atoms, 8 k-points, spin-polarised, light settings): 5.1 min on 4 vCPUs (AMD EPYC).", "Our DFT code, PBEsol+U single point (20 atoms, 8 k-points, spin-polarised): 13 s on 4 vCPUs (AMD EPYC).", "Together these used 33 vCPU-hours."]}}